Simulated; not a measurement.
{"material": "amorphous SiO₂/largely crystalline HfO₂ with an oxide layer of 75% Ba and 25% Po", "family": "dipole layers between amorphous silica and largely crystalline hafnia", "design": {"dopant": "Ba", "codopant": "Po", "share": 25}, "added_cations_1e14_per_cm2": {"Ba": 5.44, "Po": 1.81}, "method": "Learned potentials made this structure. NEP89 quenched the two films, and PET-MAD relaxed them, and then, with every mass set to 25 u, melted the middle of the stack at 5000 K, held it at 3200 K for 4.5 ps, cooled it to 1400 K in 9 ps and then to 100 K, and relaxed it. r²SCAN at 500 eV (PAW, Γ point, dipole correction) then relaxed it for up to 12 steps, towards 0.12 eV/Å. Atoms tagged 0 stayed where the potentials put them, and those tagged 2 moved as one body. The undoped stacks' and crystalline oxides' values were calculated beforehand in the DFT code, with the same PAW files. A threshold shift is the vacuum step of a blank, which is the same stack with a layer of HfO₂, less this stack's.", "check_against_measurements": "This method missed its check: for six elements, differences between mean shifts were 0.32 V off, where 0.25 was allowed and predicting no change gives 0.44. That supports a large change's direction, and not its size. The other quantities are unchecked. No measured shift was compared for Ba. No measured shift was compared for Po.", "limits": "There is no silicon channel, gate metal or fixed charge, and the layer was put at the interface by hand. The potentials have no explicit long-range electrostatics. PET-MAD's energies favour large dipoles more than r²SCAN's do, so it probably exaggerates differences between layers. The slab's free faces can set its gap. The melt's height is fixed by an assumed volume for each oxide, which the added thickness mostly repeats.", "note": "This is one small glass. Its step scatters from glass to glass by 0.6 to 1.2 V, depending on the layer, so only the mean of many is a prediction. A state's shares are as the DFT code divides it among the atoms, and another division would give other shares.", "zero_of_the_shifts": "The blank only adds HfO₂ to HfO₂, which should shift nothing, yet its vacuum step lies 0.26 ± 0.05 V from that of the stack with no layer, for an unknown cause. So the zero of these shifts is unsure by about that much, and those from the blank were mostly more negative than the measured ones.", "threshold_shift_of_all_cells_V": {"mean": -1.208, "standard_error": 0.083, "cells": 128, "mean_from_the_stack_with_no_layer": -0.944}, "r2SCAN": {"vacuum_step_hafnia_less_silica_eV": 0.64, "slab_gap_eV": 3.347, "highest_filled_state_shares": {"O": 0.9, "Si": 0.0, "Hf": 0.02, "Po": 0.06, "Ba": 0.02}, "lowest_empty_state_shares": {"O": 0.7, "Si": 0.26, "Hf": 0.0, "Po": 0.01, "Ba": 0.02}, "threshold_shift_V": -1.437, "largest_force_left_eV_per_angstrom": 0.466, "dopants": {"Ba": {"effective_coordination_number": 5.49, "oxygen_bond_angstrom": 2.725, "share_of_its_oxygens_on_Si": 0.13, "share_of_its_oxygens_on_Hf": 0.78}, "Po": {"effective_coordination_number": 3.8, "oxygen_bond_angstrom": 2.117, "share_of_its_oxygens_on_Si": 0.0, "share_of_its_oxygens_on_Hf": 0.75}}, "Si_O_Si_bridges": 47, "oxygens_on_one_Si": 2, "O_O_bonds": 0}, "structure_from_the_learned_potentials": {"cell_angstrom": [10.5, 10.5, 30.0], "elements": "O Si O O Si O O O Si O O O Si Si O O Si O O Si Si Si O O O O O O O Si Si O O Si O Si Si O Si O O O O O O O Si O O Si O Si O Si O Si O O O Si O O O Si O O Si Si O O O O O O Hf O O Hf O Hf O Hf O O Hf O O O O O O Hf O O Hf Hf O O Hf O Hf O O O O O O Hf Hf Hf O Hf O Hf Hf O Hf O O O O Hf O O O Hf Hf O O Hf O O O Hf O O Hf O O O Hf O O O Po Ba O O O Ba O O O Ba O Ba O Po Ba O O Ba", "tags": "111010011110011110000000011011011100110100001000111110100110100100001011222122221211212122112121111122112111112221121122112212211222121112221221111111111111111111", "positions_angstrom": [[0.568, 8.406, 12.636], [9.801, 9.347, 12.238], [5.945, 6.128, 9.394], [5.727, 4.44, 7.538], [5.024, 8.896, 11.473], [9.86, 3.636, 6.139], [4.069, 10.345, 7.877], [7.67, 7.673, 10.717], [0.694, 1.53, 12.07], [6.819, 3.887, 9.946], [5.812, 8.027, 12.581], [3.89, 1.062, 5.535], [5.192, 7.603, 6.323], [6.08, 1.139, 10.994], [0.927, 4.646, 10.187], [3.246, 5.738, 9.401], [1.61, 5.972, 9.483], [2.062, 2.992, 5.887], [9.553, 6.292, 6.297], [6.739, 4.906, 8.696], [4.602, 10.347, 6.332], [10.162, 10.208, 6.765], [0.714, 2.523, 8.075], [4.682, 3.587, 5.451], [3.867, 2.398, 7.793], [7.353, 6.144, 13.053], [2.207, 1.235, 12.544], [0.279, 1.008, 5.967], [8.898, 2.297, 9.294], [8.48, 8.608, 9.636], [3.622, 2.554, 6.174], [1.395, 7.174, 10.543], [4.842, 1.649, 11.958], [7.421, 7.565, 12.367], [6.201, 0.14, 6.5], [4.479, 6.776, 9.166], [1.318, 7.01, 12.186], [0.582, 1.424, 10.478], [4.22, 1.172, 8.819], [3.228, 0.946, 10.089], [7.399, 4.626, 5.563], [4.439, 8.884, 5.625], [8.222, 4.952, 8.01], [5.248, 6.187, 5.528], [5.688, 1.46, 9.446], [1.017, 6.368, 8.004], [5.783, 4.693, 5.946], [9.318, 7.638, 8.632], [0.474, 3.097, 12.451], [0.06, 4.431, 11.577], [3.759, 9.713, 12.06], [3.478, 0.764, 11.698], [10.46, 6.078, 16.369], [8.778, 4.847, 6.463], [6.138, 10.029, 11.066], [7.301, 9.563, 7.002], [8.658, 9.953, 6.224], [3.541, 2.042, 17.123], [2.666, 6.564, 12.896], [10.303, 7.266, 7.388], [7.436, 1.902, 11.42], [10.142, 0.188, 8.319], [4.367, 7.405, 7.693], [8.098, 3.045, 10.464], [7.586, 9.566, 8.605], [0.325, 8.695, 6.734], [10.347, 1.604, 9.086], [0.586, 2.57, 6.459], [9.016, 4.111, 11.227], [6.732, 8.081, 6.6], [9.465, 9.45, 10.641], [4.464, 7.953, 10.286], [8.764, 9.662, 22.535], [5.265, 6.939, 22.734], [1.766, 8.414, 24.12], [9.292, 8.192, 19.347], [3.507, 2.018, 24.544], [0.012, 0.577, 23.014], [5.258, 4.41, 22.538], [0.012, 5.826, 23.021], [1.54, 0.889, 18.392], [5.267, 8.413, 24.124], [3.663, 5.437, 20.752], [10.472, 5.654, 20.93], [7.013, 0.575, 23.021], [5.722, 5.635, 18.826], [7.011, 2.015, 24.549], [6.887, 8.421, 20.372], [0.015, 9.709, 24.487], [1.763, 6.939, 22.732], [0.742, 3.69, 18.546], [8.87, 4.287, 20.39], [1.761, 1.69, 22.728], [10.39, 3.007, 20.832], [8.759, 3.162, 24.125], [3.468, 1.557, 19.177], [4.082, 8.306, 19.35], [8.736, 5.441, 18.656], [6.949, 1.827, 18.952], [4.795, 3.953, 14.717], [1.759, 3.161, 24.121], [7.018, 9.709, 24.497], [8.635, 0.482, 18.858], [5.039, 2.808, 19.414], [3.514, 7.269, 24.544], [7.172, 7.699, 17.325], [3.574, 0.247, 20.812], [5.517, 4.409, 20.467], [10.403, 1.759, 19.288], [3.873, 6.491, 18.654], [0.011, 2.014, 24.545], [3.513, 5.826, 23.019], [8.764, 6.94, 22.733], [9.908, 4.387, 17.161], [1.587, 4.526, 20.255], [8.762, 1.692, 22.732], [5.267, 2.195, 15.52], [6.329, 2.374, 17.173], [3.517, 9.712, 24.495], [0.016, 7.267, 24.548], [7.173, 3.152, 20.542], [8.591, 9.735, 20.409], [5.27, 9.66, 22.539], [5.263, 1.688, 22.735], [7.18, 5.676, 20.909], [8.766, 8.413, 24.122], [7.012, 5.825, 23.022], [5.346, 0.274, 18.733], [6.937, 1.631, 14.609], [3.512, 0.576, 23.018], [7.002, 4.458, 24.498], [1.769, 9.66, 22.534], [8.813, 2.918, 18.654], [5.259, 3.163, 24.123], [6.914, 0.444, 20.868], [10.386, 0.228, 20.796], [5.256, 9.646, 20.382], [8.753, 4.412, 22.54], [7.016, 7.265, 24.549], [1.759, 4.41, 22.538], [7.55, 6.983, 19.104], [0.004, 4.457, 24.495], [3.508, 4.46, 24.496], [9.576, 0.608, 15.944], [9.015, 2.184, 14.862], [5.03, 5.09, 12.451], [0.219, 5.772, 12.451], [4.066, 6.636, 16.717], [8.485, 8.697, 12.976], [4.894, 9.146, 16.517], [2.248, 9.457, 16.591], [8.334, 3.78, 15.968], [3.971, 0.693, 15.029], [6.547, 5.537, 15.984], [10.189, 0.398, 12.701], [1.474, 8.575, 20.201], [0.373, 3.173, 15.793], [2.073, 0.906, 16.138], [2.176, 5.374, 15.362], [2.579, 2.82, 20.29], [1.987, 6.05, 18.897], [9.747, 8.603, 16.689]]}, "structure_after_r2SCAN": {"cell_angstrom": [10.5, 10.5, 30.0], "elements": "O Si O O Si O O O Si O O O Si Si O O Si O O Si Si Si O O O O O O O Si Si O O Si O Si Si O Si O O O O O O O Si O O Si O Si O Si O Si O O O Si O O O Si O O Si Si O O O O O O Hf O O Hf O Hf O Hf O O Hf O O O O O O Hf O O Hf Hf O O Hf O Hf O O O O O O Hf Hf Hf O Hf O Hf Hf O Hf O O O O Hf O O O Hf Hf O O Hf O O O Hf O O Hf O O O Hf O O O Po Ba O O O Ba O O O Ba O Ba O Po Ba O O Ba", "tags": "111010011110011110000000011011011100110100001000111110100110100100001011222122221211212122112121111122112111112221121122112212211222121112221221111111111111111111", "positions_angstrom": [[0.512, 8.484, 12.572], [9.756, 9.436, 12.22], [5.952, 6.14, 9.366], [5.727, 4.44, 7.538], [5.026, 8.892, 11.461], [9.86, 3.636, 6.139], [4.069, 10.345, 7.877], [7.676, 7.718, 10.653], [0.666, 1.576, 12.109], [6.836, 3.875, 9.922], [5.841, 8.01, 12.539], [3.89, 1.062, 5.535], [5.192, 7.603, 6.323], [6.073, 1.14, 10.987], [0.955, 4.659, 10.187], [3.242, 5.752, 9.385], [1.616, 5.991, 9.484], [2.062, 2.992, 5.887], [9.553, 6.292, 6.297], [6.739, 4.906, 8.696], [4.602, 10.347, 6.332], [10.162, 10.208, 6.765], [0.714, 2.523, 8.075], [4.682, 3.587, 5.451], [3.867, 2.398, 7.793], [7.525, 6.151, 12.877], [2.191, 1.229, 12.522], [0.279, 1.008, 5.967], [8.884, 2.28, 9.261], [8.506, 8.645, 9.62], [3.622, 2.554, 6.174], [1.366, 7.219, 10.496], [4.835, 1.628, 11.956], [7.469, 7.593, 12.293], [6.201, 0.14, 6.5], [4.479, 6.776, 9.166], [1.284, 7.102, 12.142], [0.55, 1.478, 10.504], [4.22, 1.172, 8.819], [3.212, 0.954, 10.071], [7.399, 4.626, 5.563], [4.439, 8.884, 5.625], [8.222, 4.952, 8.01], [5.248, 6.187, 5.528], [5.682, 1.465, 9.437], [1.017, 6.368, 8.004], [5.783, 4.693, 5.946], [9.318, 7.638, 8.632], [0.505, 3.152, 12.488], [0.082, 4.459, 11.575], [3.765, 9.72, 12.057], [3.46, 0.766, 11.676], [10.341, 8.228, 16.454], [8.778, 4.847, 6.463], [6.128, 10.031, 11.045], [7.301, 9.563, 7.002], [8.658, 9.953, 6.224], [3.175, 4.401, 17.392], [2.64, 6.818, 12.885], [10.303, 7.266, 7.388], [7.436, 1.89, 11.405], [10.142, 0.188, 8.319], [4.367, 7.405, 7.693], [8.104, 3.035, 10.45], [7.586, 9.566, 8.605], [0.325, 8.695, 6.734], [10.347, 1.604, 9.086], [0.586, 2.57, 6.459], [9.057, 4.077, 11.198], [6.732, 8.081, 6.6], [9.459, 9.528, 10.611], [4.459, 7.972, 10.264], [8.473, 12.087, 22.77], [4.974, 9.364, 22.969], [1.475, 10.838, 24.355], [9.001, 10.6, 19.558], [3.216, 4.442, 24.779], [-0.279, 3.002, 23.249], [4.967, 6.835, 22.772], [-0.279, 8.251, 23.256], [1.223, 3.191, 18.629], [4.976, 10.838, 24.359], [3.352, 7.734, 20.946], [10.146, 8.082, 21.16], [6.722, 3.0, 23.256], [5.405, 8.007, 19.112], [6.72, 4.44, 24.784], [6.612, 10.842, 20.566], [-0.276, 12.133, 24.722], [1.472, 9.364, 22.967], [0.489, 6.131, 18.756], [8.589, 6.738, 20.626], [1.471, 4.114, 22.963], [10.103, 5.474, 21.095], [8.468, 5.587, 24.36], [3.175, 3.953, 19.429], [3.85, 10.664, 19.534], [8.455, 7.834, 18.788], [6.714, 4.23, 19.311], [4.536, 5.808, 15.181], [1.468, 5.586, 24.356], [6.727, 12.134, 24.732], [8.37, 2.908, 19.106], [4.725, 5.116, 19.862], [3.224, 9.694, 24.779], [6.838, 9.954, 17.524], [3.281, 2.607, 21.0], [5.251, 6.798, 20.734], [10.172, 4.194, 19.587], [3.506, 8.816, 18.983], [-0.28, 4.439, 24.78], [3.222, 8.251, 23.254], [8.473, 9.364, 22.968], [9.631, 6.692, 17.368], [1.263, 6.95, 20.534], [8.471, 4.117, 22.967], [5.02, 4.211, 16.15], [6.039, 5.022, 17.622], [3.226, 12.136, 24.73], [-0.275, 9.692, 24.783], [6.916, 5.573, 20.826], [8.316, 12.136, 20.632], [4.979, 12.085, 22.774], [4.972, 4.113, 22.97], [6.916, 8.102, 21.126], [8.475, 10.838, 24.357], [6.721, 8.249, 23.257], [5.115, 2.648, 18.885], [6.694, 3.718, 15.113], [3.221, 3.0, 23.253], [6.712, 6.882, 24.733], [1.478, 12.085, 22.769], [8.565, 5.322, 18.948], [4.968, 5.588, 24.358], [6.62, 2.856, 21.089], [10.1, 2.664, 21.041], [4.988, 12.052, 20.575], [8.462, 6.837, 22.775], [6.726, 9.69, 24.784], [1.468, 6.835, 22.773], [7.283, 9.39, 19.319], [-0.286, 6.882, 24.73], [3.217, 6.885, 24.73], [9.507, 2.714, 15.962], [8.774, 4.376, 15.095], [5.072, 5.296, 12.785], [0.214, 5.83, 12.398], [3.675, 8.718, 17.038], [8.413, 8.814, 12.91], [4.578, 11.213, 16.813], [1.783, 11.634, 16.988], [8.118, 6.004, 16.143], [3.71, 2.751, 15.528], [6.098, 7.515, 16.572], [10.141, 0.465, 12.726], [1.226, 11.098, 20.372], [0.089, 5.256, 16.125], [1.706, 3.071, 16.49], [2.111, 7.037, 15.702], [2.103, 5.127, 20.446], [1.598, 8.58, 19.284], [9.693, 10.684, 16.914]]}, "run_times": ["melt and quench of 2 cells with the learned potential PET-MAD, 64 runs (162 atoms): 1,970 to 12,846 s each on 4 vCPUs (AMD EPYC, Intel Xeon).", "r²SCAN relaxation, 128 runs (162 atoms): 371 to 2,532 s each on 16 vCPUs (AMD EPYC, Intel Xeon).", "HSE06 single point, 4 runs (162 atoms): 584 to 1,464 s each on 16 vCPUs (AMD EPYC, Intel Xeon)."]}